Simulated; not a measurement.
{"series": "Core levels after a step on bare wurtzite ZnO(10-10): M(NMe₂)₄ dissociates at its bond to NMe₂", "what_changes": "the central atom M", "about": "These values are gathered from the members' own records, and the series may have further members that aren't given here. A pair of members is compared in the methods that have both. The methods disagree on it if two put it in opposite orders, each by more than any stated margin, and it's otherwise too close to tell if one is within that margin. Signs are counted likewise. A percentage is null where the mean size is within the margin. Agreement between methods doesn't show that they're right.", "quantities": [{"quantity": "N 1s binding energy from the clean face's vacuum level, in eV", "methods_and_checks": ["Plane-wave PAW DFT in VASP 6.6.1, as the difference of total energies with and without a core hole, corrected on a surface for the hole's periodic images. Each functional takes the same structure, which r²SCAN+rVV10 in our DFT code relaxed, mostly from a learned potential's proposal. Each element's binding energies are tied to one measured line, so the functionals' agreement on their size shows little, and it's their changes between members that test them. The runs have a frozen core, and on our test molecules r²SCAN's 2p shifts of Al, Si, P and S were on average 6 to 7% larger than all-electron PySCF's, by up to 0.6 eV, and some metals' were off by as large a share or more. A small shift whose initial- and final-state parts nearly cancel can be off by a larger one. A member with unlike atoms of an element gives the sort that its note names. Unless the quantity names an element, that atom can be of another element from one member to the next, as the one that binds comes first. Outside metals each face has its own zero, its vacuum level, so a change of binding energy between faces includes that of their potentials, and spectra wouldn't show it as it stands. Members can differ in their site and coverage, and their own records have the known errors."], "members": [{"member": "Hf", "note": "1s of N in C6H18HfN3, bonded to 2 C and Hf, and to Zn of the surface; its sort is unchecked against measurements", "r²SCAN": 403.54, "HSE06": 403.6, "PBEsol": 403.73}, {"member": "Sn", "note": "1s of N in C2H6N, bonded to 2 C, and to 2 Zn of the surface; its sort is unchecked against measurements", "r²SCAN": 403.0, "HSE06": 403.01, "PBEsol": 403.22}, {"member": "Zr", "note": "1s of N in C2H6N, bonded to 2 C, and to 2 Zn of the surface; its sort is unchecked against measurements", "r²SCAN": 403.13, "HSE06": 403.14, "PBEsol": 403.35}], "agreement": {"margin": 0.1, "all methods": {"on_each_member's_sign": {"agree": 3, "disagree": 0}, "on_each_pair's_order": {"agree": 3, "disagree": 0}}, "HSE06 against r²SCAN": {"on_each_member's_sign": {"agree": 3, "disagree": 0}, "on_each_pair's_order": {"agree": 3, "disagree": 0}, "mean_difference": 0.0267, "mean_absolute_difference_as_percent_of_the_mean_size": 0.0, "mean_absolute_difference_in_changes_between_members_as_percent_of_their_mean_size": 9.3}, "PBEsol against r²SCAN": {"on_each_member's_sign": {"agree": 3, "disagree": 0}, "on_each_pair's_order": {"agree": 3, "disagree": 0}, "mean_difference": 0.21, "mean_absolute_difference_as_percent_of_the_mean_size": 0.1, "mean_absolute_difference_in_changes_between_members_as_percent_of_their_mean_size": 5.6}}}, {"quantity": "C 1s binding energy from the clean face's vacuum level, in eV", "methods_and_checks": ["Plane-wave PAW DFT in VASP 6.6.1, as the difference of total energies with and without a core hole, corrected on a surface for the hole's periodic images. Each functional takes the same structure, which r²SCAN+rVV10 in our DFT code relaxed, mostly from a learned potential's proposal. Each element's binding energies are tied to one measured line, so the functionals' agreement on their size shows little, and it's their changes between members that test them. The runs have a frozen core, and on our test molecules r²SCAN's 2p shifts of Al, Si, P and S were on average 6 to 7% larger than all-electron PySCF's, by up to 0.6 eV, and some metals' were off by as large a share or more. A small shift whose initial- and final-state parts nearly cancel can be off by a larger one. A member with unlike atoms of an element gives the sort that its note names. Unless the quantity names an element, that atom can be of another element from one member to the next, as the one that binds comes first. Outside metals each face has its own zero, its vacuum level, so a change of binding energy between faces includes that of their potentials, and spectra wouldn't show it as it stands. Members can differ in their site and coverage, and their own records have the known errors."], "members": [{"member": "Hf", "note": "1s of C in C2H6N, bonded to 3 H and N; the mean of 1 at 289.87 and 1 at 290.33 in r²SCAN; its sort is unchecked against measurements", "r²SCAN": 290.1, "HSE06": 290.11, "PBEsol": 290.11}, {"member": "Sn", "note": "1s of C in C6H18N3Sn, bonded to 3 H and N; its sort is unchecked against measurements", "r²SCAN": 291.32, "HSE06": 291.4, "PBEsol": 291.25}, {"member": "Zr", "note": "1s of C in C2H6N, bonded to 3 H and N; its sort is unchecked against measurements", "r²SCAN": 290.21, "HSE06": 290.22, "PBEsol": 290.2}], "agreement": {"margin": 0.1, "all methods": {"on_each_member's_sign": {"agree": 3, "disagree": 0}, "on_each_pair's_order": {"agree": 2, "disagree": 0, "too_close_to_tell": 1}}, "HSE06 against r²SCAN": {"on_each_member's_sign": {"agree": 3, "disagree": 0}, "on_each_pair's_order": {"agree": 3, "disagree": 0}, "mean_difference": 0.0333, "mean_absolute_difference_as_percent_of_the_mean_size": 0.0, "mean_absolute_difference_in_changes_between_members_as_percent_of_their_mean_size": 5.7}, "PBEsol against r²SCAN": {"on_each_member's_sign": {"agree": 3, "disagree": 0}, "on_each_pair's_order": {"agree": 2, "disagree": 0, "too_close_to_tell": 1}, "mean_difference": -0.0233, "mean_absolute_difference_as_percent_of_the_mean_size": 0.0, "mean_absolute_difference_in_changes_between_members_as_percent_of_their_mean_size": 6.6}}}, {"quantity": "shift from the substrate's own line, of a surface atom that the species has changed, in eV", "methods_and_checks": ["Plane-wave PAW DFT in VASP 6.6.1, as the difference of total energies with and without a core hole, corrected on a surface for the hole's periodic images. Each functional takes the same structure, which r²SCAN+rVV10 in our DFT code relaxed, mostly from a learned potential's proposal. Each element's binding energies are tied to one measured line, so the functionals' agreement on their size shows little, and it's their changes between members that test them. The runs have a frozen core, and on our test molecules r²SCAN's 2p shifts of Al, Si, P and S were on average 6 to 7% larger than all-electron PySCF's, by up to 0.6 eV, and some metals' were off by as large a share or more. A small shift whose initial- and final-state parts nearly cancel can be off by a larger one. A member with unlike atoms of an element gives the sort that its note names. Unless the quantity names an element, that atom can be of another element from one member to the next, as the one that binds comes first. Outside metals each face has its own zero, its vacuum level, so a change of binding energy between faces includes that of their potentials, and spectra wouldn't show it as it stands. Members can differ in their site and coverage, and their own records have the known errors."], "members": [{"member": "Hf", "note": "2p3/2 of surface Zn bonded to 2 O, and to N of the species; its sort is unchecked against measurements", "r²SCAN": 0.35, "HSE06": 0.31, "PBEsol": 0.35}, {"member": "Sn", "note": "2p3/2 of surface Zn bonded to 3 O, and to N of the species; the mean of 2 at -0.08 and 2 at 0.56 in r²SCAN; its sort is unchecked against measurements", "r²SCAN": 0.24, "HSE06": 0.26, "PBEsol": 0.22}, {"member": "Zr", "note": "2p3/2 of surface Zn bonded to 3 O, and to N of the species; the mean of 2 at -0.03 and 2 at 0.54 in r²SCAN; its sort is unchecked against measurements", "r²SCAN": 0.26, "HSE06": 0.27, "PBEsol": 0.24}], "agreement": {"margin": 0.1, "all methods": {"on_each_member's_sign": {"agree": 3, "disagree": 0}, "on_each_pair's_order": {"agree": 0, "disagree": 0, "too_close_to_tell": 3}}, "HSE06 against r²SCAN": {"on_each_member's_sign": {"agree": 3, "disagree": 0}, "on_each_pair's_order": {"agree": 0, "disagree": 0, "too_close_to_tell": 3}, "mean_difference": -0.00333, "mean_absolute_difference_as_percent_of_the_mean_size": 8.2, "mean_absolute_difference_in_changes_between_members_as_percent_of_their_mean_size": null}, "PBEsol against r²SCAN": {"on_each_member's_sign": {"agree": 3, "disagree": 0}, "on_each_pair's_order": {"agree": 1, "disagree": 0, "too_close_to_tell": 2}, "mean_difference": -0.0133, "mean_absolute_difference_as_percent_of_the_mean_size": 4.7, "mean_absolute_difference_in_changes_between_members_as_percent_of_their_mean_size": null}}}]}